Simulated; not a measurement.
{"formula": "NaB3O3(OH)4", "space_group": "C2/c", "property": "band gap", "method": {"name": "HSE06, without phonons or spin–orbit coupling, but for the values that name the coupling", "program": "dft"}, "notes": ["Coordinates of k are in the reciprocal axes of the conventional cell."], "structure": {"cell": {"a": 18.327, "b": 9.848, "c": 6.261, "beta": 104.21}, "sites": [["Na", "8f", 0.173, 0.2377, 0.1028], ["H", "8f", 0.0519, 0.0792, 0.9733], ["H", "8f", 0.0591, 0.4422, 0.0017], ["H", "8f", 0.1956, 0.4337, 0.8309], ["H", "8f", 0.2493, 0.3839, 0.45], ["B", "8f", 0.0215, 0.3012, 0.5163], ["B", "8f", 0.097, 0.1011, 0.5008], ["B", "8f", 0.1587, 0.3288, 0.5538], ["O", "8f", 0.0295, 0.16, 0.5183], ["O", "8f", 0.0501, 0.3436, 0.9946], ["O", "8f", 0.0805, 0.3833, 0.5165], ["O", "8f", 0.1009, 0.0364, 0.9802], ["O", "8f", 0.1562, 0.1807, 0.4946], ["O", "8f", 0.1952, 0.4002, 0.4044], ["O", "8f", 0.1991, 0.3389, 0.7839]], "relaxed_in": "r²SCAN", "starting_structure": "a measured one from the Crystallography Open Database"}, "values": {"band_gap_eV": 7.39, "gap_type": "indirect", "valence_top_at": "zone-boundary point k = (1, 0, 0)", "conduction_bottom_at": "Γ", "least_direct_gap_eV": 7.42, "least_direct_gap_at": "Γ", "band_gap_with_spin_orbit_eV": 7.39}, "ground_state": {"method": "r²SCAN", "program": "dft", "energy_above_hull_meV_per_atom": 0, "band_gap_eV": 6.12, "magnetic_order": "none"}, "notes_on_the_results": {"notes": ["Spin–orbit coupling doesn't change the gap in r²SCAN on this structure, and so is taken not to change HSE06's."], "on_the_method": {"known_error": "In our tests on 19 crystals other than halides to which it gave over 6 eV, HSE06 missed the measured gap, mostly an edge of absorption, by 0.65 eV on average, and was usually too narrow."}}, "run_times": {"this_property": ["HSE06 single point with band energies (60 atoms, 12 k-points, bands at 3 k-points): 44 s on 16 vCPUs (AMD EPYC).", "r²SCAN+SOC single point with band energies (60 atoms, 24 k-points, with a search for the band edges over many further k-points): 37 s on 16 vCPUs (AMD EPYC).", "Together these used 22 vCPU-minutes.", "Of these, the runs added for a study of the band edges with spin–orbit coupling (methods run: r²SCAN+SOC) used 9.9 vCPU-minutes.", "A calculation may also rest on runs that weren't added for it."]}}